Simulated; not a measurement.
{"formula": "MgPtF6", "space_group": "R-3", "property": "relaxed structure and formation energy", "method": {"name": "r²SCAN", "program": "our DFT code", "known_error": "On oxides and halides in our tests, it missed measured formation enthalpies by 0.07 eV per atom and volumes by 1% on average. Its competing phases and elements may have used any of our builds. Put on one zero, their energies agreed within 0.13 meV per atom in nine of ten, but about one magnetic run in fifty ended in another state."}, "notes": ["A learned potential took the relaxation's first steps, and DFT finished it. No distortion of lower symmetry was looked for, except any that an order of spins or orbitals brings, so the crystal may be unstable against one.", "The values with spin–orbit coupling rest on a further run, with no atom moved. All the others leave it out. In our tests on six compounds, our DFT code and VASP differed by 0.01 eV per atom on average in the coupling's effect on the formation energy.", "The hull is built from a list of measured and predicted phases of these elements, in the same method. Most of those were relaxed by a learned potential and then loosely by DFT, which in a few left the potential's cell as it was.", "In our tests the cohesive energies of 22 transition metals missed by 0.4 eV per atom on average, and a compound carries its elements' errors in proportion.", "The formation energy is relative to hcp Mg, fcc Pt and F₂ molecules.", "Our list of phases has no other structure of this formula, so none was compared.", "In our tests on compounds of Rh, Ir, Pd, Pt or Au with oxygen or a halogen, the gap in r²SCAN was typically 30 to 50% narrower than HSE06's, which may itself be too wide.", "With spin–orbit coupling a gap in r²SCAN is usually too narrow, so it needn't be nearer the real one than the gap without."], "structure": {"cell": {"a": 4.985, "c": 13.666}, "sites": [["Mg", "3a", 0, 0, 0], ["Pt", "3b", 0, 0, 0.5], ["F", "18f", 0.0056, 0.3627, 0.2494]], "relaxed_in": "r²SCAN", "before_relaxation": {"source": "a calculated one, made by putting other elements into a structure from the Materials Project or the Crystallography Open Database and relaxing it with the learned potential PET-OMat", "space_group": "R-3", "cell": {"a": 5.162, "c": 13.773}, "sites": [["Mg", "3a", 0, 0, 0], ["Pt", "3b", 0, 0, 0.5], ["F", "18f", 0.0065, 0.3769, 0.2495]]}}, "values": {"formation_energy_eV_per_atom": -2.424, "energy_above_hull_meV_per_atom": 0, "cohesive_energy_eV_per_atom": 4.01, "band_gap_eV": 3.03, "gap_is_direct": true, "least_direct_gap_eV": 3.03, "density_g_per_cm3": 5.65, "volume_Å3_per_atom": 12.25, "magnetic_order": "none", "formation_energy_with_spin_orbit_eV_per_atom": -2.443, "band_gap_with_spin_orbit_eV": 2.89, "least_direct_gap_with_spin_orbit_eV": 2.92, "dimensions_of_bonding": 3, "is_polar": false, "nearest_neighbours_Å": {"Pt–F": 1.94, "Mg–F": 1.99}, "neighbours": {"Mg": "6 F at 1.99 Å [MgF₆ octahedron]", "Pt": "6 F at 1.94 Å [PtF₆ octahedron]", "F": "1 Pt at 1.94 Å and 1 Mg at 1.99 Å"}, "shortest_distances_of_other_pairs_Å": {"Mg–Pt": 3.67}, "lowest_mixture_of_other_formulas": [{"formula": "PtF4", "space_group": "Fdd2", "share_of_atoms": 0.625, "formation_energy_eV_per_atom": -1.44, "structure_is_from": "the Materials Project"}, {"formula": "MgF2", "space_group": "P4_2/mnm", "share_of_atoms": 0.375, "formation_energy_eV_per_atom": -3.835, "structure_is_from": "the Materials Project"}], "energy_above_that_mixture_meV_per_atom": -85}, "notes_on_the_results": {"notes": ["Through its 6 F, Mg shares corners with 6 Pt. Through its 6 F, Pt shares corners with 6 Mg.", "The relaxed crystal is itself among the listed phases, one built by analogy with a form of MgPdF₆.", "No moments survive from a start with parallel spins.", "The band gap is direct, at the zone-boundary point k = (0, 0.5, 1). Here k is in the reciprocal axes of the conventional cell."]}, "run_times": {"relaxation_and_ground_state": ["Our DFT code, r²SCAN single point, 3 runs (8 atoms): from 4 s (4×4×4 k-mesh) to 8 s (432 k-points) on 4 vCPUs (AMD EPYC), summing to 18 s.", "Our DFT code, r²SCAN relaxation (8 atoms, 100 k-points, 6 steps): 9 s on 4 vCPUs (AMD EPYC).", "Our DFT code, r²SCAN single point with band energies, 3 runs (8 atoms, 98 k-points): from 5 s (bands at 30 k-points) to 9 s (bands at 138 k-points) on 4 vCPUs (AMD EPYC), summing to 20 s.", "Our DFT code, r²SCAN+SOC single point with band energies (8 atoms, 4×4×4 k-mesh, bands at 8 k-points): 8 s on 4 vCPUs (AMD EPYC).", "Our DFT code, r²SCAN+SOC single point with band energies (8 atoms, 4×4×4 k-mesh, with a search for the band edges over many further k-points): 6 s on 16 vCPUs (AMD EPYC).", "Together these used 5.3 vCPU-minutes."]}}